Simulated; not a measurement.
{"molecule": "ScEt2(NH2)", "what": "How amidodiethylscandium ionises, takes up an electron and breaks into ions, in the gas", "formula": "C4H12NSc", "ligands": {"Et": "ethyl", "NH2": "amido"}, "about": "Each species is calculated as one molecule in vacuum, in its lowest form found. Molecules are chosen to fill series, and some have never been made.", "note": "ScEt2(NH2) has 2 further Sc–C contacts at a bonding distance (2.56 Å) and 2 further Sc–H contacts at a bonding distance (2.25 Å).", "series": ["The ions of MEt2(NH2), in the gas", "The ions of Sc(NH2)X2, in the gas", "The ions of ScEt2X, in the gas", "The ions of ScEt₃₋ₙ(NH2)ₙ, in the gas", "Ions by the loss of Et from MEt2(NH2), in the gas", "Ions by the loss of X from Sc(NH2)X2, in the gas", "Ions by the loss of Et from ScEt2X, in the gas", "Ions by the loss of NH2 from MEt2(NH2), in the gas", "Ions by the loss of NH2 from Sc(NH2)X2, in the gas", "Ions by the loss of X from ScEt2X, in the gas"], "method": {"program": "PySCF 2.15.1, with density fitting. Our own code converges most of its orbitals, by direct minimisation, moves the atoms, and does some of its sums in a faster order.", "structures": "Relaxed in ωB97X-D3(BJ) and def2-TZVP (def2-SVP on C and H past 12 atoms), with core potentials beyond Kr, and with diffuse s and p functions for an anion. Differences of its forces gave the harmonic vibrations. Hirshfeld's charges and spins rest on spherical, spin-restricted Hartree–Fock atoms in their ground configurations, with fractional fillings.", "search": "A neutral's shapes, conformers and spins were searched with the learned potential OrbMol-v2, and then with DFT. Each ion was relaxed in its likely spins, first in def2-SVP, from the neutral's structure, from forms that the potential proposed and, with up to 8 atoms, from stretched and bent ones. It's the lowest form that any start reached, even if its bonds changed. Other isomers weren't searched for, and may lie lower.", "energies": "Differences of single points on those structures, with all electrons and scalar relativity (X2C), in x2c-TZVPPall with diffuse s, p and d functions (on H, x2c-TZVPall with a diffuse s). Each electronic state is the lowest found in ωB97X-D3(BJ), and the other methods start from it. Open shells are unrestricted, and so is a singlet where that was found to lower it. The main method is ωB97M-V, whose VV10 term is added after convergence, and B2GP-PLYP is a double hybrid. Each species has the spin that is lowest in ωB97M-V, unless all three other functionals put another lower. PBE0, and r²SCAN more so, tend to spread a hole or an extra electron too widely, which makes such ions too stable. An anion counts only if it holds its electron, in ωB97M-V and at its own structure, since the energy of one that doesn't depends on the basis.", "CCSD(T)": "On BHandHLYP's determinant of the same state, in x2c-QZVPPall with diffuse s to f functions (on H, x2c-TZVPPall with diffuse s and p). The empty orbitals are cut to the natural ones with fillings over about 10⁻⁴, and MP2 adds the rest. The valence is correlated, with the outer core of groups 1 to 12 and the filled d shell of groups 13 and 14. It isn't extrapolated to a complete basis.", "shared_terms": "Every method's value includes the same spin–orbit shift, from two-component X2C with Boettger's screening, in a split-valence basis, with 30% exact and 70% non-collinear Slater exchange, whose spin part is scaled where a transition metal's spin would otherwise change. In tests that scaling itself lowered a state by up to 0.14 eV (2% of an ionisation energy), and which states had it isn't recorded. The shift can also miss much of a degenerate level's lowering, which matters most in small radicals of heavy metals. Adiabatic values and thresholds are for 0 K, with the same unscaled zero-point energies. Vertical ones have none. An affinity is positive where the anion lies below the neutral.", "neutrals_whose_search_was_refined_in_PBE0-D3(BJ)_in_dft": ["ScEt2(NH2)", "C2H5", "ScEt2", "NH2"]}, "checks_against_measurements": ["On 24 measured vertical ionisation energies of transition metals' compounds (d⁰ and d¹⁰ halides and oxides, metallocenes and two carbonyls), ωB97M-V is off by a mean of 0.22 eV (2.3%), which passes the limit of 5% that was set beforehand, as do its trends. It had no case like this one, so this counts as unchecked.", "On 23 measured adiabatic ionisation energies of transition metals' compounds (small oxides, carbonyls, Cp compounds and three monofluorides), ωB97M-V is off by a mean of 0.22 eV (2.9%), which passes the limit of 5% that was set beforehand, as do its trends. It had no case like this one, so this counts as unchecked.", "On 36 measured adiabatic electron affinities of transition metals' compounds (mostly oxides and carbonyls, with only two halides), ωB97M-V is off by a mean of 0.20 eV (9.8%), which passes the limit of 12% that was set beforehand, as do its trends. It had no case like this one, so this counts as unchecked.", "On 14 measured vertical detachment energies (two thirds of them of metal halides' closed-shell anions), ωB97M-V is off by a mean of 0.13 eV (2.7%), but that is too few to judge. It gave no value for 1 more. Its mean signed error is -2.0%, and its largest is 0.22 eV. Its differences between related molecules are 17% off, and 5 of the 5 that are clearly not zero have the right sign. The other methods' mean errors are PBE0-D3(BJ) 11.1% on 14, r²SCAN-D4 15.0% on 14, B2GP-PLYP-D3(BJ) 5.4% on 14, CCSD(T) 1.2% on 14.", "On 16 measured thresholds of dissociative ionisation (of halomethanes, three hydrides and three carbonyls), ωB97M-V is off by a mean of 0.25 eV (2.1%), which passes the limit of 3% that was set beforehand, as do its trends. It had no case like this one, so this counts as unchecked.", "Vertical affinities and the other thresholds have no check of their own."], "check_of_the_search": "120 of these molecules, of up to 25 atoms, were drawn at random and calculated again from other starts, with twice the search. Of 63 main-group ones, 59 kept their ionisation energies and adiabatic affinity within 0.05 eV (about 0.5% of an ionisation energy), and in 1 a value changed by over 0.2 eV or only one search found the ion. Of 57 with a transition metal, 54 kept their ionisation energies and adiabatic affinity within 0.05 eV (about 0.5% of an ionisation energy), and in none a value changed by over 0.2 eV or only one search found the ion.", "check_in_a_second_code": "Psi4 1.11 repeated ωB97M-V's single points for 56 small molecules drawn at random, from its own first guess and with no search for the electronic state. Of 99 adiabatic ionisation energies and affinities, 88 agree within 0.02 eV (about 0.2% of an ionisation energy, or 1% of an affinity), and 9 differ by over 0.1 eV. In 8 of those Psi4's total energies are the higher, as they would be if it stopped in a higher state. The median difference is 0.3 meV. ", "doubts": ["Some of these results are doubtful; see the notes after them."], "ionisation": {"vertical_ionisation_energy": {"eV": {"ωB97M-V": 8.05, "PBE0-D3(BJ)": 7.71, "r²SCAN-D4": 7.53, "B2GP-PLYP-D3(BJ)": 7.88, "CCSD(T)": 8.03}, "agreement": "They agree on its sign, and span 0.52 eV (6% of ωB97M-V's).", "of_which_eV": {"spin–orbit": 0.0}}, "adiabatic_ionisation_energy": {"eV": {"ωB97M-V": 7.28, "PBE0-D3(BJ)": 7.11, "r²SCAN-D4": 6.99, "B2GP-PLYP-D3(BJ)": 7.2, "CCSD(T)": 7.32}, "agreement": "They agree on its sign, and span 0.33 eV (5% of ωB97M-V's).", "of_which_eV": {"zero-point": -0.03, "spin–orbit": 0.0}}, "the_ion's_relaxation_from_the_neutral's_structure_in_ωB97M-V_eV": -0.74, "the_orbital_that_is_emptied_in_ωB97M-V": {"percent_on": {"C 2p": 68, "Sc 3d": 15, "H 1s": 8, "C 2s": 4, "beyond the free atoms' filled and partly filled shells": 4}, "rms_radius_Å": 2.0, "without_that_electron_it_is_a": "doublet"}}, "attachment": {"adiabatic_electron_affinity": {"the_ion_is": "rearranged", "eV": {"ωB97M-V": 0.18, "PBE0-D3(BJ)": 0.32, "r²SCAN-D4": 0.29, "B2GP-PLYP-D3(BJ)": 0.29, "CCSD(T)": 0.36}, "agreement": "They agree on its sign, and span 0.18 eV (100% of ωB97M-V's).", "of_which_eV": {"zero-point": 0.06, "spin–orbit": 0.0}}, "anion's_vertical_detachment_energy": {"the_ion_is": "rearranged", "eV": {"ωB97M-V": 0.52, "PBE0-D3(BJ)": 0.67, "r²SCAN-D4": 0.68, "B2GP-PLYP-D3(BJ)": 0.63, "CCSD(T)": 0.72}, "agreement": "They agree on its sign, and span 0.20 eV (38% of ωB97M-V's).", "of_which_eV": {"spin–orbit": 0.0}}, "the_extra_electron's_orbital_in_the_relaxed_anion_in_ωB97M-V": {"percent_on": {"Sc 4s": 35, "Sc 3d": 28, "beyond the free atoms' filled and partly filled shells": 31}, "rms_radius_Å": 2.6, "without_that_electron_it_is_a": "singlet"}, "notes": ["At the neutral's structure, ScEt2(NH2)⁻ isn't bound in these calculations, so no vertical affinity is given.", "ScEt2(NH2)⁻ has 2 stretched or broken Sc–H bonds (3.29, 3.39 Å).", "A spectrum is unlikely to show the adiabatic value, since that form is so unlike the neutral, and a barrier may lie between them."]}, "breaking": {"a_threshold_is": "The least energy that an electron has to bring, for two parts at rest in their lowest forms. An ion can appear later than that, since no barrier or rate of breaking is calculated, and attachment happens only at the molecule's resonances, which aren't calculated either. A negative threshold means that the step gives out energy. To break a bond into neutrals or an ion pair, an electron usually has to excite the molecule first, which can take several eV more than the energy given. Only the breaks that are listed were calculated, and another, such as one within a ligand or the loss of H2 or HX, may need less.", "breaks": [{"parts": [{"species": "ScEt(NH2)", "name": "amido(ethyl)scandium", "spins": {"ScEt(NH2)": "doublet", "ScEt(NH2)⁺": "singlet", "ScEt(NH2)⁻": "singlet"}, "in_ωB97M-V_eV": {"adiabatic ionisation energy, to ScEt(NH2)⁺ (rearranged)": 5.45, "adiabatic electron affinity": 0.69}, "notes": ["ScEt(NH2)⁺ has 1 new Sc–C contact at a bonding distance (2.48 Å) and 1 new Sc–H contact at a bonding distance (2.12 Å).", "In the search's def2-SVP, the lowest form with the neutral's bonds is a triplet 1.9 eV higher, which may not be a minimum."]}, {"species": "C2H5", "name": "ethyl radical", "spins": {"C2H5": "doublet", "C2H5⁺": "singlet", "C2H5⁻": "singlet"}, "in_ωB97M-V_eV": {"adiabatic ionisation energy": 7.99, "adiabatic electron affinity": -0.24}}], "thresholds": [{"bond dissociation energy at 0 K": "ScEt2(NH2) → ScEt(NH2) + C2H5", "eV": {"ωB97M-V": 2.88, "PBE0-D3(BJ)": 2.74, "r²SCAN-D4": 2.72, "B2GP-PLYP-D3(BJ)": 2.84, "CCSD(T)": 2.98}, "agreement": "They agree on its sign, and span 0.26 eV (9% of ωB97M-V's).", "of_which_eV": {"zero-point": -0.11, "spin–orbit": 0.0}}, {"dissociative ionisation": "e⁻ + ScEt2(NH2) → ScEt(NH2)⁺ (rearranged) + C2H5 + 2 e⁻", "eV": {"ωB97M-V": 8.33, "PBE0-D3(BJ)": 8.21, "r²SCAN-D4": 8.09, "B2GP-PLYP-D3(BJ)": 8.36, "CCSD(T)": 8.52}, "agreement": "They agree on its sign, and span 0.43 eV (5% of ωB97M-V's).", "of_which_eV": {"zero-point": -0.08, "spin–orbit": 0.0}, "dissociation_energy_of_ScEt2(NH2)⁺_into_these_in_ωB97M-V_eV": 1.06}, {"dissociative ionisation": "e⁻ + ScEt2(NH2) → ScEt(NH2) + C2H5⁺ + 2 e⁻", "eV": {"ωB97M-V": 10.88, "PBE0-D3(BJ)": 10.9, "r²SCAN-D4": 11.01, "B2GP-PLYP-D3(BJ)": 10.93, "CCSD(T)": 11.07}, "agreement": "They agree on its sign, and span 0.19 eV (2% of ωB97M-V's).", "of_which_eV": {"zero-point": -0.07, "spin–orbit": 0.0}, "dissociation_energy_of_ScEt2(NH2)⁺_into_these_in_ωB97M-V_eV": 3.6}, {"dissociative attachment": "e⁻ + ScEt2(NH2) → ScEt(NH2)⁻ + C2H5", "eV": {"ωB97M-V": 2.19, "PBE0-D3(BJ)": 2.13, "r²SCAN-D4": 2.17, "B2GP-PLYP-D3(BJ)": 2.13, "CCSD(T)": 2.06}, "agreement": "They agree on its sign, and span 0.13 eV (6% of ωB97M-V's).", "of_which_eV": {"zero-point": -0.15, "spin–orbit": 0.0}, "dissociation_energy_of_ScEt2(NH2)⁻_into_these_in_ωB97M-V_eV": 2.37}, {"dissociative attachment": "e⁻ + ScEt2(NH2) → ScEt(NH2) + C2H5⁻", "eV": {"ωB97M-V": 3.13, "PBE0-D3(BJ)": 3.13, "r²SCAN-D4": 3.16, "B2GP-PLYP-D3(BJ)": 3.18, "CCSD(T)": 3.21}, "agreement": "They agree on its sign, and span 0.08 eV (3% of ωB97M-V's).", "of_which_eV": {"zero-point": -0.15, "spin–orbit": 0.0}, "dissociation_energy_of_ScEt2(NH2)⁻_into_these_in_ωB97M-V_eV": 3.31}, {"ion pair": "e⁻ + ScEt2(NH2) → ScEt(NH2)⁺ (rearranged) + C2H5⁻ + e⁻", "eV": {"ωB97M-V": 8.58, "PBE0-D3(BJ)": 8.6, "r²SCAN-D4": 8.53, "B2GP-PLYP-D3(BJ)": 8.7, "CCSD(T)": 8.74}, "agreement": "They agree on its sign, and span 0.21 eV (2% of ωB97M-V's).", "of_which_eV": {"zero-point": -0.12, "spin–orbit": 0.0}}]}, {"parts": [{"species": "ScEt2", "name": "diethylscandium", "spins": {"ScEt2": "doublet", "ScEt2⁺": "singlet", "ScEt2⁻": "singlet"}, "in_ωB97M-V_eV": {"adiabatic ionisation energy, to ScEt2⁺ (rearranged)": 5.25, "adiabatic electron affinity": 0.75}, "notes": ["ScEt2⁺ has 2 new Sc–C contacts at a bonding distance (2.35 Å).", "In the search's def2-SVP, the lowest form with the neutral's bonds is a singlet 0.7 eV higher, which may not be a minimum."]}, {"species": "NH2", "name": "amino radical", "spins": {"NH2": "doublet", "NH2⁺": "triplet", "NH2⁻": "singlet"}, "in_ωB97M-V_eV": {"adiabatic ionisation energy": 11.11, "adiabatic electron affinity": 0.67}}], "thresholds": [{"bond dissociation energy at 0 K": "ScEt2(NH2) → ScEt2 + NH2", "eV": {"ωB97M-V": 4.46, "PBE0-D3(BJ)": 4.3, "r²SCAN-D4": 4.34, "B2GP-PLYP-D3(BJ)": 4.48, "CCSD(T)": 4.6}, "agreement": "They agree on its sign, and span 0.30 eV (7% of ωB97M-V's).", "of_which_eV": {"zero-point": -0.15, "spin–orbit": 0.0}}, {"dissociative ionisation": "e⁻ + ScEt2(NH2) → ScEt2⁺ (rearranged) + NH2 + 2 e⁻", "eV": {"ωB97M-V": 9.71, "PBE0-D3(BJ)": 9.57, "r²SCAN-D4": 9.49, "B2GP-PLYP-D3(BJ)": 9.75, "CCSD(T)": 9.85}, "agreement": "They agree on its sign, and span 0.36 eV (4% of ωB97M-V's).", "of_which_eV": {"zero-point": -0.13, "spin–orbit": 0.0}, "dissociation_energy_of_ScEt2(NH2)⁺_into_these_in_ωB97M-V_eV": 2.44}, {"dissociative ionisation": "e⁻ + ScEt2(NH2) → ScEt2 + NH2⁺ + 2 e⁻", "eV": {"ωB97M-V": 15.57, "PBE0-D3(BJ)": 15.4, "r²SCAN-D4": 15.42, "B2GP-PLYP-D3(BJ)": 15.56, "CCSD(T)": 15.72}, "agreement": "They agree on its sign, and span 0.32 eV (2% of ωB97M-V's).", "of_which_eV": {"zero-point": -0.21, "spin–orbit": 0.0}, "dissociation_energy_of_ScEt2(NH2)⁺_into_these_in_ωB97M-V_eV": 8.29}, {"dissociative attachment": "e⁻ + ScEt2(NH2) → ScEt2⁻ + NH2", "eV": {"ωB97M-V": 3.71, "PBE0-D3(BJ)": 3.64, "r²SCAN-D4": 3.61, "B2GP-PLYP-D3(BJ)": 3.7, "CCSD(T)": 3.63}, "agreement": "They agree on its sign, and span 0.10 eV (3% of ωB97M-V's).", "of_which_eV": {"zero-point": -0.19, "spin–orbit": 0.0}, "dissociation_energy_of_ScEt2(NH2)⁻_into_these_in_ωB97M-V_eV": 3.89}, {"dissociative attachment": "e⁻ + ScEt2(NH2) → ScEt2 + NH2⁻", "eV": {"ωB97M-V": 3.79, "PBE0-D3(BJ)": 3.76, "r²SCAN-D4": 3.81, "B2GP-PLYP-D3(BJ)": 3.83, "CCSD(T)": 3.87}, "agreement": "They agree on its sign, and span 0.11 eV (3% of ωB97M-V's).", "of_which_eV": {"zero-point": -0.16, "spin–orbit": 0.0}, "dissociation_energy_of_ScEt2(NH2)⁻_into_these_in_ωB97M-V_eV": 3.98}, {"ion pair": "e⁻ + ScEt2(NH2) → ScEt2⁺ (rearranged) + NH2⁻ + e⁻", "eV": {"ωB97M-V": 9.04, "PBE0-D3(BJ)": 9.03, "r²SCAN-D4": 8.95, "B2GP-PLYP-D3(BJ)": 9.11, "CCSD(T)": 9.13}, "agreement": "They agree on its sign, and span 0.18 eV (2% of ωB97M-V's).", "of_which_eV": {"zero-point": -0.14, "spin–orbit": 0.0}}]}], "notes": ["In ωB97M-V the lowest dissociative ionisation here is e⁻ + ScEt2(NH2) → ScEt(NH2)⁺ (rearranged) + C2H5 + 2 e⁻, at 8.33 eV. It's the lowest in the other methods too.", "Of the thresholds given, the lowest whose ion keeps its own bonds is e⁻ + ScEt2(NH2) → ScEt(NH2) + C2H5⁺ + 2 e⁻, at 10.88 eV.", "In ωB97M-V the lowest dissociative attachment here is e⁻ + ScEt2(NH2) → ScEt(NH2)⁻ + C2H5, at 2.19 eV. It's the lowest in the other methods too."]}, "structures": [{"species": "ScEt2(NH2)", "spin": "singlet", "in_ωB97X-D3(BJ)": {"parts": [{"part": "Sc", "count": 1, "Hirshfeld_charge_e": 0.59}, {"part": "Et", "count": 2, "distances_Å": {"Sc–C": 2.17}, "Hirshfeld_charge_e": -0.17}, {"part": "NH2", "count": 1, "distances_Å": {"Sc–N": 1.999}, "Hirshfeld_charge_e": -0.26}], "angles_degrees": {"C–Sc–C": [122], "C–Sc–N": [119]}, "zero_point_energy_eV": 4.093, "atoms_Å": "Sc 0.000 0.000 0.000; C 0.573 -1.030 -2.277; C 0.878 -1.741 -0.952; H 0.520 0.096 -2.184; H -0.402 -1.326 -2.698; H 1.327 -1.154 -3.072; H 0.417 -2.739 -0.910; H 1.966 -1.847 -0.799; C -2.347 0.739 -0.721; C -2.078 0.051 0.624; H -1.449 1.287 -1.136; H -3.110 1.535 -0.708; H -2.632 0.023 -1.510; H -2.686 -0.858 0.746; H -2.285 0.732 1.467; N 1.206 1.488 0.572; H 0.942 2.302 1.117; H 2.209 1.540 0.431"}}, {"species": "ScEt2(NH2)⁺", "spin": "doublet", "⟨S²⟩_in_ωB97M-V": 0.75, "starts_relaxed": {"by the learned potential": 30, "by DFT": 2}, "in_ωB97X-D3(BJ)": {"parts": [{"part": "Sc", "count": 1, "Hirshfeld_charge_e": 0.7, "Hirshfeld_spin": 0.13}, {"part": "Et", "count": 1, "distances_Å": {"Sc–C": 2.094}, "Hirshfeld_charge_e": 0.02, "Hirshfeld_spin": 0.01}, {"part": "Et", "count": 1, "distances_Å": {"Sc–C": 2.523}, "Hirshfeld_charge_e": 0.42, "Hirshfeld_spin": 0.86}, {"part": "NH2", "count": 1, "distances_Å": {"Sc–N": 1.931}, "Hirshfeld_charge_e": -0.14, "Hirshfeld_spin": 0.01}], "angles_degrees": {"C–Sc–C": [118], "C–Sc–N": [114, 125]}, "zero_point_energy_eV": 4.068, "atoms_Å": "Sc 0.000 0.000 0.000; C -1.217 -1.082 -1.898; C -0.841 -1.817 -0.613; H -2.301 -0.955 -2.036; H -0.795 -1.523 -2.812; H -0.820 -0.011 -1.965; H -0.110 -2.623 -0.778; H -1.715 -2.222 -0.079; C -0.683 0.440 2.412; C -1.360 1.458 1.546; H -0.996 -0.602 2.197; H -0.969 0.602 3.470; H 0.423 0.521 2.416; H -0.982 2.487 1.517; H -2.397 1.297 1.224; N 1.919 0.084 -0.202; H 2.470 -0.735 -0.446; H 2.563 0.865 -0.123"}}, {"species": "ScEt2(NH2)⁻", "spin": "doublet", "⟨S²⟩_in_ωB97M-V": 0.75, "starts_relaxed": {"by the learned potential": 30, "by DFT": 3}, "in_ωB97X-D3(BJ)": {"parts": [{"part": "Sc", "count": 1, "Hirshfeld_charge_e": 0.11, "Hirshfeld_spin": 0.9}, {"part": "Et", "count": 2, "distances_Å": {"Sc–C": 2.246}, "Hirshfeld_charge_e": -0.39, "Hirshfeld_spin": 0.04}, {"part": "NH2", "count": 1, "distances_Å": {"Sc–N": 2.038}, "Hirshfeld_charge_e": -0.32, "Hirshfeld_spin": 0.02}], "angles_degrees": {"C–Sc–C": [107], "C–Sc–N": [108, 110]}, "zero_point_energy_eV": 4.037, "atoms_Å": "Sc 0.000 0.000 0.000; C 0.141 -0.943 -3.009; C 0.708 -1.359 -1.642; H 0.424 0.095 -3.262; H -0.964 -0.971 -3.012; H 0.473 -1.577 -3.859; H 0.415 -2.406 -1.414; H 1.818 -1.362 -1.678; C -2.509 1.495 -1.314; C -2.193 0.356 -0.331; H -2.135 2.466 -0.939; H -3.590 1.635 -1.525; H -2.017 1.336 -2.291; H -2.626 -0.595 -0.707; H -2.694 0.545 0.641; N 0.959 1.795 -0.097; H 0.510 2.703 -0.138; H 1.960 1.953 -0.076"}}], "notes_on_the_results": {"doubts": ["In the reference determinant of CCSD(T), ScEt2⁻ is a mixture of spins (⟨S²⟩ is 0.40, against 0.00 for a pure singlet), which makes CCSD(T) less sure."]}, "run_times": ["ωB97X-D3(BJ) relaxations of a neutral species, with its vibrations, and its single points in four functionals and with spin–orbit coupling, and its ions at that structure, its Hartree–Fock orbitals and its dipole in small fields, in PySCF (18 atoms): 704 s on 8 vCPUs (AMD EPYC).", "CCSD(T) in a quadruple-zeta basis, in PySCF, 11 runs (15 to 18 atoms): 229 to 6,930 s each on 16 vCPUs (AMD EPYC, Intel Xeon).", "search over the ions' shapes, conformers and spins, with the learned potential OrbMol-v2, 5 runs (3 to 18 atoms): 16 to 95 s each on 4 vCPUs (AMD EPYC).", "ωB97X-D3(BJ) relaxations of a cation, with its vibrations, and its single points in four functionals and with spin–orbit coupling, in PySCF (18 atoms): 800 s on 8 vCPUs (AMD EPYC).", "ωB97X-D3(BJ) relaxations of an anion, with its vibrations, and its single points in four functionals and with spin–orbit coupling, in PySCF (18 atoms): 949 s on 8 vCPUs (AMD EPYC).", "search over shapes, conformers and spins, with the learned potential OrbMol-v2 (11 atoms): 28 s on 4 vCPUs (AMD EPYC).", "ωB97X-D3(BJ) relaxations of a neutral species, with its vibrations, and its single points in four functionals and with spin–orbit coupling, and its ions at that structure, its Hartree–Fock orbitals and its dipole in small fields, in PySCF, 4 runs (3 to 15 atoms): 36 to 1,332 s each on 4 vCPUs (AMD EPYC).", "CCSD(T) in a quadruple-zeta basis, in PySCF, 6 runs (11 atoms): 82 to 728 s each on 8 vCPUs (AMD EPYC, Intel Xeon).", "ωB97X-D3(BJ) relaxations of a cation, with its vibrations, and its single points in four functionals and with spin–orbit coupling, in PySCF, 4 runs (3 to 15 atoms): 22 to 520 s each on 4 vCPUs (AMD EPYC).", "ωB97X-D3(BJ) relaxations of an anion, with its vibrations, and its single points in four functionals and with spin–orbit coupling, in PySCF, 4 runs (3 to 15 atoms): 26 to 1,573 s each on 4 vCPUs (AMD EPYC, Intel Xeon).", "CCSD(T) in a quadruple-zeta basis, in PySCF, 6 runs (3 to 7 atoms): 9 to 39 s each on 4 vCPUs (AMD EPYC)."]}